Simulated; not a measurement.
{"formula": "SrSi2B2O8", "space_group": "Pnma", "property": "dielectric response", "method": {"name": "r²SCAN perturbation theory, at 0 K", "program": "dft", "known_error": "In our tests against measurements, in r²SCAN, electronic permittivities of main-group and closed-shell compounds were typically 4% too high (65 crystals), and static ones under 20 were 4% off (85, mostly measured at room temperature)."}, "notes": ["The indices and the reflectance, at normal incidence, hold well below the gap and above the vibrations, and the polarisability is by Clausius and Mossotti's relation. A single permittivity is a mean over directions, and the single index and the reflectance follow from the mean electronic permittivity. The principal indices are listed lowest first, and the birefringence is their spread.", "Tensors have x along a and y in the plane of a and b, and a Born tensor is that of the atom at its site's listed position, with a row for each direction of the field. An element's sites are numbered in the structure's order.", "The listed frequencies are harmonic, at Γ and transverse, with each degenerate set given once. Stability away from Γ wasn't calculated.", "The remaining notes are on the crystal's structure and ground state.", "The gap in r²SCAN is typically 20 to 30% too narrow, by our tests."], "values": {"static_permittivity": 6.62, "electronic_permittivity": 2.67, "ionic_permittivity": 3.95, "refractive_index": 1.63, "principal_refractive_indices": [1.629, 1.634, 1.635], "birefringence": 0.005, "reflectance_below_the_gap": 0.058, "electronic_polarisability_Å3_per_formula_unit": 12.3, "static_permittivity_tensor": [[6.58, 0, 0], [0, 6.67, 0], [0, 0, 6.62]], "electronic_permittivity_tensor": [[2.65, 0, 0], [0, 2.67, 0], [0, 0, 2.67]], "born_charges_e": [{"site": "Sr", "mean": 2.52, "tensor": [[2.4, 0, -0.18], [0, 2.63, 0], [-0.12, 0, 2.55]]}, {"site": "Si", "mean": 3.24, "tensor": [[3.17, 0.27, 0.11], [-0.04, 3.25, -0.18], [-0.08, 0.03, 3.3]]}, {"site": "B", "mean": 2.59, "tensor": [[2.62, 0.01, -0.03], [0.18, 2.57, 0.05], [-0.17, -0.04, 2.58]]}, {"site": "O1", "mean": -1.8, "tensor": [[-1.62, 0, 0], [0, -2.67, 0], [0.06, 0, -1.11]]}, {"site": "O2", "mean": -1.72, "tensor": [[-1.21, 0, 0.03], [0, -2.82, 0], [-0.01, 0, -1.13]]}, {"site": "O3", "mean": -1.77, "tensor": [[-2.26, -0.54, -0.5], [-0.51, -1.45, 0.04], [-0.41, 0.03, -1.61]]}, {"site": "O4", "mean": -1.79, "tensor": [[-1.72, 0.41, -0.51], [0.39, -1.59, 0.25], [-0.49, 0.19, -2.04]]}, {"site": "O5", "mean": -1.78, "tensor": [[-1.6, 0.16, 0.48], [0.15, -1.35, 0.19], [0.58, 0.19, -2.39]]}], "infrared_active_frequencies_cm-1": [97, 112, 128, 132, 140, 156, 159, 161, 214, 257, 266, 268, 300, 300, 300, 328, 345, 378, 379, 396, 397, 417, 430, 447, 453, 468, 473, 522, 522, 550, 604, 605, 606, 634, 646, 683, 697, 737, 817, 857, 861, 880, 920, 930, 947, 951, 968, 976, 1016, 1023, 1031, 1090, 1116, 1120, 1134, 1135, 1136], "permittivity_that_each_adds": [0.23, 0.03, 0.13, 0.2, 0.18, 0.31, 0.33, 0.44, 0.07, 0.0, 0.0, 0.01, 0.0, 0.0, 0.0, 0.0, 0.0, 0.06, 0.0, 0.08, 0.01, 0.15, 0.11, 0.0, 0.02, 0.06, 0.03, 0.01, 0.03, 0.0, 0.05, 0.08, 0.01, 0.09, 0.01, 0.05, 0.01, 0.01, 0.01, 0.0, 0.11, 0.1, 0.16, 0.31, 0.0, 0.08, 0.11, 0.0, 0.12, 0.02, 0.0, 0.04, 0.03, 0.01, 0.0, 0.0, 0.05], "other_optical_frequencies_cm-1": [87, 101, 101, 108, 113, 117, 125, 130, 147, 147, 163, 164, 179, 180, 188, 195, 195, 207, 209, 210, 231, 238, 258, 265, 291, 297, 302, 308, 317, 320, 325, 330, 339, 363, 396, 407, 417, 419, 425, 429, 432, 453, 456, 459, 468, 510, 533, 546, 561, 562, 570, 577, 588, 595, 612, 615, 619, 620, 668, 713, 719, 735, 764, 770, 853, 856, 861, 873, 884, 899, 916, 917, 923, 932, 946, 953, 959, 967, 969, 978, 984, 984, 1004, 1004, 1006, 1017, 1018, 1055, 1077, 1099, 1110, 1119, 1134, 1136, 1150, 1175], "highest_polar_longitudinal_frequency_cm-1": 1217}, "measured": ["Measured: refractive index 1.597 (at 589 nm, least principal value).", "Measured: refractive index 1.632 (at 589 nm, greatest principal value).", "Measured: refractive index 1.627 (at 589 nm, middle principal value)."], "structure": {"cell": {"a": 8.154, "b": 7.93, "c": 8.94}, "sites": [["Sr", "4c", 0.1127, 0.25, 0.0786], ["Si", "8d", 0.0611, 0.059, 0.6914], ["B", "8d", 0.235, 0.0819, 0.4158], ["O", "4c", 0.3048, 0.25, 0.4124], ["O", "4c", 0.4924, 0.25, 0.8268], ["O", "8d", 0.0895, 0.0726, 0.3213], ["O", "8d", 0.1344, 0.0359, 0.8594], ["O", "8d", 0.2007, 0.0176, 0.568]], "relaxed_in": "r²SCAN", "starting_structure": "a measured one from the Crystallography Open Database"}, "ground_state": {"method": "r²SCAN", "program": "dft", "energy_above_hull_meV_per_atom": 0, "magnetic_order": "none"}, "notes_on_the_results": {"notes": ["Of the 3.95 that the ions add to the mean permittivity, 0.44 comes from the vibration at 161 cm⁻¹ (kinetic energy 62% Sr, 24% O and 11% Si) and 0.33 from that at 159 cm⁻¹ (58% Sr and 37% O). The lowest vibration that adds 0.1 or more is at 97 cm⁻¹ (70% O and 15% Si), and adds 0.23. The polar vibrations' mean frequency, weighted by what each adds and taken over inverse squares, is 194 cm⁻¹.", "The lowest optical vibration's kinetic energy is 53% O and 43% Sr, and the highest one's 55% O and 36% B.", "The structure's symmetry forbids piezoelectricity."]}, "run_times": {"this_property": ["r²SCAN DFPT Γ-point phonons, permittivity and Born charges with their ground state (52 atoms, 3×3×3 k-mesh, further k-points of its own for the field's response): 3.0 min on 16 vCPUs (AMD EPYC)."]}}